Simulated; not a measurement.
{"formula": "Rb3Cd2O4", "space_group": "C2/m", "property": "relaxed structure and formation energy", "method": {"name": "r²SCAN", "program": "dft", "known_error": "On oxides and halides in our tests, it missed measured formation enthalpies by 0.07 eV per atom and volumes by 1% on average. Its competing phases and elements may have used any of our builds. Put on one zero, their energies agreed within 0.13 meV per atom in nine of ten, but about one magnetic run in fifty ended in another state."}, "notes": ["A learned potential took the relaxation's first steps, and DFT finished it. No distortion of lower symmetry was looked for, except any that an order of spins or orbitals brings, so the crystal may be unstable against one.", "The hull is built from a list of measured and predicted phases of these elements, in the same method. Most of those were relaxed by a learned potential and then loosely by DFT, which in a few left the potential's cell as it was.", "The states at the Fermi level are averaged over about 0.1 eV.", "A label such as Rb1 counts that element's sites, in the structure's order.", "The formation energy is relative to bcc Rb, hcp Cd and O₂ molecules.", "Our list of phases has no other structure of this formula, so none was compared.", "r²SCAN can give a metal moments that are too large, or that the real one lacks, and can choose the wrong order."], "caution": "Some of these results are doubtful; see the notes after them.", "values": {"formation_energy_eV_per_atom": -1.126, "energy_above_hull_meV_per_atom": 101, "cohesive_energy_eV_per_atom": 2.88, "band_gap_eV": 0.0, "states_at_fermi_level_per_eV_per_atom": 0.43, "unenhanced_sommerfeld_coefficient_mJ_per_K2_per_mol_of_atoms": 1.0, "density_g_per_cm3": 4.7, "volume_Å3_per_atom": 21.38, "magnetic_order": "ferromagnetic", "kind_of_order_is_decided_in_this_method": false, "net_moment_μB_per_formula_unit": 1.0, "dimensions_of_bonding": 3, "is_polar": false, "nearest_neighbours_Å": {"Cd–O": 2.11, "Rb–O": 2.79}, "neighbours": {"Rb1": "6 O (4 at 2.83 and 2 at 2.86 Å) [RbO₆ octahedron, angles 78 to 102°]", "Rb2": "5 O (2 at 2.79, 2 at 2.96 and 1 at 3.01 Å) [RbO₅ square pyramid]", "Cd": "4 O (1 at 2.11, 1 at 2.16 and 2 at 2.32 Å) [CdO₄, with angles of 91, 107, 110 and 146°]", "O1": "3 Cd (1 at 2.16 and 2 at 2.32 Å) and 3 Rb (1 at 2.86 and 2 at 2.96 Å)", "O2": "1 Cd at 2.11 Å and 5 Rb (2 at 2.79, 2 at 2.83 and 1 at 3.01 Å)"}, "shortest_distances_of_other_pairs_Å": {"Cd–Cd": 3.14, "Rb–Cd": 3.46, "Rb–Rb": 3.78}, "lowest_mixture_of_other_formulas": [{"formula": "Rb2Cd2O3", "space_group": "P2_1/c", "share_of_atoms": 0.778, "formation_energy_eV_per_atom": -1.256, "structure_is_from": "the Materials Project"}, {"formula": "Rb2O2", "space_group": "Immm", "share_of_atoms": 0.222, "formation_energy_eV_per_atom": -1.125, "structure_is_from": "the Materials Project"}], "energy_above_that_mixture_meV_per_atom": 101}, "structure": {"cell": {"a": 13.111, "b": 3.788, "c": 9.899, "beta": 128.48}, "sites": [["Rb", "2a", 0, 0, 0], ["Rb", "4i", 0.1843, 0, 0.7848], ["Cd", "4i", 0.3667, 0, 0.6323], ["O", "4i", 0.2279, 0, 0.3536], ["O", "4i", 0.4355, 0, 0.1484]], "relaxed_in": "r²SCAN", "before_relaxation": {"source": "a calculated one from the Alexandria database", "space_group": "C2/m", "cell": {"a": 13.36, "b": 3.867, "c": 10.037, "beta": 128.48}, "sites": [["Rb", "2a", 0, 0, 0], ["Rb", "4i", 0.1838, 0, 0.7843], ["Cd", "4i", 0.3686, 0, 0.6312], ["O", "4i", 0.2259, 0, 0.3535], ["O", "4i", 0.4353, 0, 0.1535]]}}, "notes_on_the_results": {"notes": ["Through its 4 O, Cd shares edges with 2 Cd, and corners with 2 Cd (Cd–O–Cd 110°). That count leaves out Rb.", "The magnetic order is undecided, since the lowest states are too close to rank with confidence.", "A distortion to a lower symmetry strains the crystal by up to 1.8% and shifts atoms by up to 0.04 Å, which is averaged out in the structure that is given.", "The crystal's carriers and moments are those of holes in its anions' p bands. A functional without exact exchange spreads such holes too far, and so can a hybrid on the same symmetric structure. A real crystal would probably trap them, on single anions or in bonds between two, and not be a magnetic metal."]}, "run_times": {"relaxation_and_ground_state": ["The learned potential PET-MAD, first guess at the structure, which DFT may not use (9 atoms): 13 s on 4 vCPUs (AMD EPYC).", "r²SCAN single point, 2 runs (9 atoms): 14 s (180 k-points, light settings) and 20 s (48 k-points, spin-polarised) on 4 vCPUs (Intel Xeon).", "r²SCAN single point, 24 runs (spin-polarised): from 6 s (9 atoms, 180 k-points, light settings) to 84 s (36 atoms, 48 k-points, light settings) on 16 vCPUs, summing to 13 min.", "r²SCAN relaxation, 3 runs (spin-polarised): from 32 s (9 atoms, 200 k-points, 6 steps) to 68 s (18 atoms, 112 k-points, 7 steps) on 16 vCPUs, summing to 2.4 min.", "r²SCAN single point with band energies, 2 runs (9 atoms, 520 k-points, spin-polarised): 37 s (bands at 8 k-points) and 1.7 min (bands at 644 k-points) on 16 vCPUs (Intel Xeon).", "Together these used 4.7 vCPU-hours."]}}